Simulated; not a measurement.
{"formula": "Pd8Cu2Bi", "space_group": "C2/m", "property": "optical response and colour of a metal", "method": {"name": "r²SCAN", "program": "dft", "known_error": "In our tests on 21 metals, its reflectance near 633 nm missed the measured one by 4 percentage points in the median, but by 19 to 28 in copper, TiN and AuAl₂, and in an earlier test by 38 in VN."}, "notes": ["The spectrum is that of independent particles, without local fields or spin–orbit coupling. The free electrons' damping isn't calculated, but taken as 0.1 eV. The transitions between bands are smeared by 0.1 eV, and their lifetimes, which would smooth peaks and dips, are left out.", "A reflectance is a flat surface's at normal incidence, and the colour is that of its mirror reflection in daylight. They and ε are means over polarisations. The film is free-standing and has that mean ε, and the sunlight is AM1.5G. The sphere is far smaller than the wavelength, and a value for a range is a mean over photon energy.", "The lowest plasmon is taken as the first energy at which ε₁ rises through zero with an ε₂ under 2, or under 5 if that zero is sharp."], "values": {"unscreened_plasma_energy_of_free_electrons_eV": 3.78, "least_unscreened_plasma_energy_over_polarisations_eV": 3.34, "polarisation_of_plasmon_and_onset": "in the direction in which the crystal conducts best", "lowest_plasmon_eV": null, "interband_onset_eV": null, "reflectance_percent": {"450 nm": 57, "550 nm": 61, "633 nm": 64, "650 nm": 64}, "permittivity_at_633_nm": {"ε1": -9.0, "ε2": 20}, "interband_ε2": {"0.5 eV": 86, "0.75 eV": 66, "1 eV": 51, "1.25 eV": 37, "1.5 eV": 30, "2 eV": 19, "3 eV": 11, "5 eV": 5.9}, "plasmonic_quality_−ε1/ε2_at_633_nm": 0.45, "colour_CIELAB": {"L*": 82, "a*": 1, "b*": 4, "C*": 4}, "sunlight_absorbed_by_an_opaque_piece_percent": 34, "daylight_through_a_10_nm_film_percent": 24, "width_of_hyperbolic_range_eV": 0.0, "absorption_of_a_small_sphere_in_water_um2_per_um3": {"400 to 700 nm": 17, "700 to 1350 nm": 4.0}, "mean_interband_ε2_from_800_to_2500_nm": 52}, "structure": {"cell": {"a": 13.946, "b": 4.028, "c": 6.159, "beta": 105.71}, "sites": [["Pd", "4i", 0.0994, 0, 0.468], ["Pd", "4i", 0.1842, 0, 0.9201], ["Pd", "4i", 0.3521, 0, 0.7915], ["Pd", "4i", 0.4519, 0, 0.2749], ["Cu", "4i", 0.2736, 0, 0.3596], ["Bi", "2a", 0, 0, 0]], "relaxed_in": "r²SCAN", "starting_structure": "a calculated one from the Alexandria database"}, "ground_state": {"method": "r²SCAN", "program": "dft", "energy_above_hull_meV_per_atom": 22, "magnetic_order": "none"}, "notes_on_the_results": {"notes": ["The free electrons' plasma energy is 3.78 eV (4.0 at 13° from a, 4.0 at 29° from c and 3.3 along b). The plasmon is given for light polarised in the direction in which the crystal conducts best. That polarisation's ε₁ first rises through zero at 7.57 eV, but with an ε₂ of 3.0 that is too damped to count as a plasmon. With such a loss a zero counts only if its width is under a fifth of its energy, and this one's width is more than that energy. That polarisation has no plasmon up to 24 eV.", "For light polarised in the direction in which the crystal conducts best, the ε₂ of the transitions between bands is already over 1 at 0.3 eV, the lowest energy that is looked at, so no onset is given.", "At 633 nm, depending on the polarisation, the reflectance runs from 63 to 65%, a contrast of 2 points.", "The absorption of a small sphere of it in water has no strong, clear peak between 0.5 and 5 eV, but rises to 75 μm² per μm³ by 5 eV. The sphere's plasmon needs ε₁ near −3.5 and a small ε₂.", "From 7.49 eV to 7.59 eV, ε₁ is negative for one polarisation and positive for another. But to count as hyperbolic it has to be larger in size than ε₂ in both, and no such range is 0.05 eV wide. Within that stretch it comes nearest at 7.52 eV, where ε is −0.04 + 3.0i at 28° from a and 0.04 + 2.9i at 44° from c."]}, "run_times": {"this_property": ["r²SCAN single point with independent-particle optics (11 atoms, 392 k-points, 196-point k-mesh for the optics, 191 bands, k·p interpolation between the k-points): 66 s on 16 vCPUs (AMD EPYC)."]}}